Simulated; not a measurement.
{"formula": "YFe2O4", "space_group": "C2/m", "property": "Raman spectrum", "method": {"name": "harmonic modes at Γ, from force constants by displacements in r²SCAN+U", "program": "The DFT code, with our own scripts for the modes and their symmetries", "known_error": "In our tests on 8 metals, half of 23 measured Raman lines were met within 2.1%, but three were 13 to 15% off."}, "notes": ["Only a few kinds of bond are examined in naming a mode's motion, so it may also stretch others.", "The lines' areas aren't calculated.", "Scattering by magnons is left out.", "The k-points can move a metal's low modes far: in our tests a denser mesh raised one by half in one metal, and made a large imaginary one real in another.", "Wavevectors q are in the reciprocal axes of the conventional cell.", "The remaining notes are on the crystal's structure and ground state.", "A real form can lie above another if it is made at high pressure or temperature. DFT can also misrank two forms, as r²SCAN puts rutile above anatase, and hcp Co above bcc.", "r²SCAN+U can choose the wrong magnetic order, or give one to a crystal that really has none.", "With a U, an order of the d orbitals can distort a crystal far more than it really does."], "caution": "Some of these results are doubtful; see the notes after them.", "values": {"lines_allowed_by_symmetry": 9, "strongest_line_cm-1": null, "strongest_line_percent_of_area": null, "strongest_line_efficiency_1e-9_per_cm_per_sr": null, "total_efficiency_1e-9_per_cm_per_sr": null, "lines": [{"frequency_cm-1": 154, "symmetry": "Ag", "kinetic_energy_and_motion": "Fe 87%"}, {"frequency_cm-1": 159, "symmetry": "Bg", "kinetic_energy_and_motion": "Fe 91%"}, {"frequency_cm-1": 263, "symmetry": "Ag", "kinetic_energy_and_motion": "Fe 89%"}, {"frequency_cm-1": 397, "symmetry": "Bg", "kinetic_energy_and_motion": "O 96%"}, {"frequency_cm-1": 402, "symmetry": "Ag", "kinetic_energy_and_motion": "O 99%"}, {"frequency_cm-1": 428, "symmetry": "Bg", "kinetic_energy_and_motion": "O 95%; stretches Fe–O"}, {"frequency_cm-1": 432, "symmetry": "Ag", "kinetic_energy_and_motion": "O 98%; stretches Fe–O"}, {"frequency_cm-1": 477, "symmetry": "Ag", "kinetic_energy_and_motion": "O 88%; stretches Fe–O"}, {"frequency_cm-1": 667, "symmetry": "Ag", "kinetic_energy_and_motion": "O 90%; stretches Fe–O"}], "optical_modes_by_where_symmetry_allows_them": {"Raman": "6Ag + 3Bg", "infrared": "3Au + 6Bu"}}, "structure": {"cell": {"a": 6.093, "b": 3.51, "c": 8.498, "beta": 103.59}, "sites": [["Y", "2a", 0, 0, 0], ["Fe", "4i", 0.2144, 0, 0.6389], ["O", "4i", 0.129, 0, 0.3845], ["O", "4i", 0.2923, 0, 0.8749]], "relaxed_in": "r²SCAN+U (U = 2.5 eV on Fe)", "starting_structure": "a calculated one from the Materials Project"}, "ground_state": {"method": "r²SCAN+U", "program": "dft", "energy_above_hull_meV_per_atom": 62, "magnetic_order": "antiferromagnetic"}, "notes_on_the_results": {"notes": ["In r²SCAN+U the crystal has no gap, so any laser would be in resonance.", "Its harmonic spectrum, by frozen waves, has a mode of 1094i cm⁻¹ at q = (1/2, 1/2, 0), so the crystal may distort at 0 K, and all of this is for the undistorted structure. With a Hubbard U, so large an imaginary mode, beside unusually noisy force constants, probably means that the electrons' calculated state is itself unstable, or nearly so, to an order of charges or orbitals that its cell or symmetry leaves out. It then doesn't show that the real crystal distorts. The numbers here are for that same state, and may be far off. r²SCAN can invent an imaginary mode in a magnetic metal: in our test it gave a stable ferromagnet (hcp Co) a large one, in two programs. But 15% of the modes in its spectrum are imaginary, against 1% in that test.", "The remaining notes are on the crystal's structure and ground state.", "The crystal's structure is within 0.1 Å of space group R-3m.", "The crystal's relaxation began in space group R-3m with 7 atoms in the primitive cell, and didn't keep that symmetry.", "Another structure of this formula, one from the Materials Project in space group P2_1/m, lies 27 meV per atom below the crystal.", "The lowest calculated mixture of competing phases rests on the fitted energy of Fe, with which that metal's compounds are usually off by 0.1 eV for each of its atoms, and seldom by over 0.3. Alloys and other metal-rich compounds of Fe are left out in r²SCAN+U, and one of them might lower the mixture.", "The crystal comes out as a metal with its U, which suits insulators: a U favours moments, and an order of charges or orbitals that would open a gap can be missed."]}, "run_times": {"this_property": ["r²SCAN+U finite-difference Γ-point phonons with their ground state (14 atoms, 540 k-points, spin-polarised): 54 min on 16 vCPUs (AMD EPYC)."]}}